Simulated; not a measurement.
{"step": "SiH* → H* + Si*", "face": "Cu(111)", "about": "Part of a network of reactions for the thermal atomic layer deposition of Cu on itself. The slab was cut from the crystal at rev-vdW-DF2's lattice (a = 3.608 Å), and is 6.2 Å thick, with its lowest 50% of atoms held. In rev-vdW-DF2's tests of this slab with Cl, CO and an adatom, a finer k-mesh than the energies' moved an energy of adsorption by up to 0.02 eV (1.4%), a wider cell (where the site was the same) by 0.03 eV (2.2%), and more held layers by 0.04 eV (3.0%), where the percentages are of those energies' mean size.", "method": "Plane-wave PAW DFT in our DFT code. rev-vdW-DF2 made the structures and vibrations, from starts that learned potentials proposed, and r²SCAN+rVV10, optB88-vdW and RPBE are single points on those structures. optB88-vdW is close kin to rev-vdW-DF2, so their agreement shows little, and RPBE has no dispersion, so it binds large fragments too weakly. A star marks what is adsorbed. Each fragment is alone in its cell on a clean face, where a film that grows is crowded and rough. Energies are electronic, with no zero-point energy unless they say so. The slab is Cu64, with its lowest 32 atoms held, in a cell of 0.90 nm² by 20 Å, with a dipole correction. Its k-mesh is 2×2 shifted for structures and 4×4 shifted for energies, which are extrapolated from a Gaussian smearing of 0.2 eV. Each energy had a search for lower electronic states. rev-vdW-DF2's also tested for a magnet, and the other methods have spin only where it found one. Wavenumbers are with the slab held still, so by the reduced mass the stretch of a bond to one of its atoms is too low, by up to about half where that atom is much the lighter. Reactants and products are each at their lowest found, and apart, from runs that aren't among those timed here. Atoms count as bonded within 1.22 times the sum of their covalent radii plus 0.1 Å, and hollows of different stacking aren't told apart.", "search": "The learned potential PET-MAD began 18 scans and 40 guesses with the bonds half made, and refined the lowest, which it also tried at 24 other places. Another learned potential climbed from 32 copies of the lowest tops. DFT tried 4 of the lowest paths, and a lower one may exist. Moves between sites and conformers are taken to be faster than the step. One calculator jumped between all these structures, which is the likely cause of any warning on its trajectory's energy.", "known_errors": ["Against 15 barriers of small molecules on Ru, Rh, Ir and NiAl, derived from measurements (three are those of functionals that match molecular beams, one of them RPBE), the mean absolute error was 0.41 eV (46% of the mean size) in rev-vdW-DF2, 0.50 (55%) in r²SCAN+rVV10, 0.35 (39%) in optB88-vdW and 0.16 (18%) in RPBE. On average rev-vdW-DF2 put the 7 from the gas 0.56 eV (77%) too low, the 5 splittings on the surface 0.29 eV (31%) too low and the 3 recombinations 0.28 eV (22%) too high. In rev-vdW-DF2, 29 differences between them of over 0.2 eV (0.87 on average) were 58% off, and 86% had the right sign. So rev-vdW-DF2 missed our pass mark (0.2 eV and 25%, with differences under 50% off and 85% right in sign). RPBE met it. Trends between faces are barely tested. No measured case had a halogen, a precursor or a large ligand, or was on Mo or a silicide.", "A random 162 steps were searched again on PET-MAD alone, about three times as hard and from another seed. In rev-vdW-DF2 its top was over 0.1 eV lower (about 14% of a typical barrier) in 24, and that much higher in 11. Only 10 of the lower ones were converged saddles that lead to the products, and those were at most 0.5 eV lower.", "As a test of the program alone, VASP made r²SCAN+rVV10 single points on the same structures for 1099 steps of smaller fragments without spin. Its barriers differed from our DFT code's by a mean 0.004 eV (0.6% of their mean size), and by at most 0.03."], "outcome": "The top is a saddle that was converged on DFT's forces, with a negative curvature along its mode. DFT relaxations from its two sides gave the structures before and after it. Those could stop at 0.05 eV/Å, so either may be a shelf and no true minimum.", "top_above_the_reactants_eV": {"rev-vdW-DF2": 0.45, "r²SCAN+rVV10": 0.49, "optB88-vdW": 0.49, "RPBE": 0.55, "range": "0.10 eV, 20% of their mean size (0.04 eV without RPBE)"}, "reaction_energy_eV": {"rev-vdW-DF2": 0.19, "r²SCAN+rVV10": 0.19, "optB88-vdW": 0.23, "RPBE": 0.3, "range": "0.11 eV, 48% of their mean size (0.04 eV without RPBE)", "signs": "agree"}, "rates": {"about": "By transition-state theory, at kT/h over the highest in free energy of the top and the two sides, with no tunnelling, diffusion or count of equivalent paths. Where two fragments meet, a constant is per site, and is to be multiplied by both coverages. The adsorbate's atoms vibrate harmonically on a rigid slab, with imaginary modes and those under 50 cm⁻¹ raised to that, which understates the entropy of what is loosely bound.", "°C": [200, 300, 400], "forward": {"rev-vdW-DF2_zero_point_change_to_the_top_eV": -0.07, "rev-vdW-DF2_prefactor_over_the_top_at_300_°C_per_s": "9.5e+12", "log10_rate_constant_per_s": {"rev-vdW-DF2": [8.9, 9.7, 10.2], "r²SCAN+rVV10": [8.5, 9.3, 9.9], "optB88-vdW": [8.5, 9.3, 9.9], "RPBE": [7.9, 8.8, 9.4], "range": [1.0, 0.9, 0.8], "range_without_RPBE": [0.4, 0.4, 0.3]}}, "backward": {"rev-vdW-DF2_zero_point_change_to_the_top_eV": -0.06, "rev-vdW-DF2_prefactor_over_the_top_at_300_°C_per_s": "1.5e+13", "log10_rate_constant_per_s": {"rev-vdW-DF2": [11.0, 11.4, 11.8], "r²SCAN+rVV10": [10.5, 11.0, 11.4], "optB88-vdW": [10.9, 11.4, 11.7], "RPBE": [11.1, 11.5, 11.8], "range": [0.6, 0.5, 0.4], "range_without_RPBE": [0.5, 0.4, 0.4]}}}, "in_rev-vdW-DF2": {"apart": {"SiH*": "Si to 3 Cu", "H*": "H to 3 Cu", "Si*": "Si to 3 Cu"}, "along_the_path": {"before": {"eV_against_the_top_on_the_structures_mesh": -0.15, "parting_Si1–H2_Å": 1.64, "bonded": "Si to 3 Cu; H to 1 Cu"}, "top": {"eV_against_the_top_on_the_structures_mesh": 0.0, "parting_Si1–H2_Å": 2.04, "bonded": "Si to 3 Cu; H to 2 Cu"}, "after": {"eV_against_the_top_on_the_structures_mesh": -0.23, "parting_Si1–H2_Å": 4.04, "bonded": "Si to 3 Cu; H to 3 Cu"}}, "at_the_top": {"bonds_to_the_slab_Å": {"Si1–Cu(s)": [2.29, 2.32, 2.42], "H2–Cu(s)": [1.68, 1.82]}, "bader_charge_e": 0.09, "bader_charges_e": {"Si1": 0.36, "H2": -0.27}, "work_function_eV": {"clean": 5.02, "with_it": 4.99}, "d_band_centre_of_the_bonded_atoms_when_clean_eV": -2.44, "largest_move_of_a_slab_atom_Å": 0.12, "wavenumbers_cm-1": "429i 107 179 282 617 1153", "structure_Å": "Si1 0.00 0.00 1.76; H2 -1.09 1.62 1.18; Cu(s) 1.34 0.48 -0.04; Cu(s) -1.45 0.48 0.01; Cu(s) -0.08 -1.71 0.06; Cu(s) -0.06 2.65 0.09"}}, "run_times": ["a search for a fragment's poses with the learned potential PET-MAD (66 atoms): 83 s on 16 vCPUs (AMD EPYC).", "a search for a step's saddles with the learned potential PET-MAD (66 atoms): 530 s on 16 vCPUs (Intel Xeon).", "rev-vdW-DF2 search for a saddle and its ends in our DFT code, with the learned potential PET-MAD choosing the steps, 2 runs (66 atoms): 773 to 849 s each on 16 vCPUs (AMD EPYC, Intel Xeon).", "rev-vdW-DF2 relaxation of a slab in our DFT code (64 atoms): 33 s on 16 vCPUs (AMD EPYC).", "rev-vdW-DF2 single point on a slab in our DFT code, with a search for lower electronic states, 3 runs (64 to 66 atoms): 17 to 555 s each on 16 vCPUs (AMD EPYC, Intel Xeon).", "r²SCAN+rVV10 single point on a slab in our DFT code, with a search for lower electronic states, 2 runs (64 to 66 atoms): 232 s each on 16 vCPUs (AMD EPYC, Intel Xeon).", "optB88-vdW single point on a slab in our DFT code, with a search for lower electronic states, 2 runs (64 to 66 atoms): 35 to 87 s each on 16 vCPUs (AMD EPYC, Intel Xeon).", "RPBE single point on a slab in our DFT code, with a search for lower electronic states, 2 runs (64 to 66 atoms): 31 to 75 s each on 16 vCPUs (AMD EPYC, Intel Xeon).", "searches for saddles and their ends with a learned potential, and not DFT (66 atoms): 12 s on one shared H100.", "rev-vdW-DF2 force constants of an adsorbate by finite differences in our DFT code (66 atoms): 124 s on 16 vCPUs (AMD EPYC)."]}